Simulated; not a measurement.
{"material": "amorphous SiO₂/largely crystalline HfO₂ with an oxide layer of 50% Hg and 50% Sc", "family": "dipole layers between amorphous silica and largely crystalline hafnia", "design": {"dopant": "Sc", "codopant": "Hg", "share": 50}, "added_cations_1e14_per_cm2": {"Hg": 3.63, "Sc": 3.63}, "method": "Learned potentials made this structure. NEP89 quenched the two films, and PET-MAD relaxed them, and then, with every mass set to 25 u, melted the middle of the stack at 5000 K, held it at 3200 K for 4.5 ps, cooled it to 1400 K in 9 ps and then to 100 K, and relaxed it. r²SCAN at 500 eV (PAW, Γ point, dipole correction) then relaxed it for up to 12 steps, towards 0.12 eV/Å. Atoms tagged 0 stayed where the potentials put them, and those tagged 2 moved as one body. The undoped stacks' and crystalline oxides' values were calculated beforehand in the DFT code, with the same PAW files. A threshold shift is the vacuum step of a blank, which is the same stack with a layer of HfO₂, less this stack's.", "check_against_measurements": "This method missed its check: for six elements, differences between mean shifts were 0.32 V off, where 0.25 was allowed and predicting no change gives 0.44. That supports a large change's direction, and not its size. The other quantities are unchecked. No measured shift was compared for Hg. Measured with Sc alone, in other stacks: −0.05 V for a whole film of its oxide, with fixed charge taken out (Adachi et al., ECS Transactions 11(4), 157, 2007).", "limits": "There is no silicon channel, gate metal or fixed charge, and the layer was put at the interface by hand. The potentials have no explicit long-range electrostatics. PET-MAD's energies favour large dipoles more than r²SCAN's do, so it probably exaggerates differences between layers. The slab's free faces can set its gap. The melt's height is fixed by an assumed volume for each oxide, which the added thickness mostly repeats.", "note": "This is one small glass. Its step scatters from glass to glass by 0.6 to 1.2 V, depending on the layer, so only the mean of many is a prediction. A state's shares are as the DFT code divides it among the atoms, and another division would give other shares.", "zero_of_the_shifts": "The blank only adds HfO₂ to HfO₂, which should shift nothing, yet its vacuum step lies 0.26 ± 0.05 V from that of the stack with no layer, for an unknown cause. So the zero of these shifts is unsure by about that much, and those from the blank were mostly more negative than the measured ones.", "r2SCAN": {"vacuum_step_hafnia_less_silica_eV": -0.985, "slab_gap_eV": 1.986, "highest_filled_state_shares": {"Si": 0.0, "O": 0.93, "Hf": 0.01, "Hg": 0.02, "Sc": 0.03}, "lowest_empty_state_shares": {"Si": 0.03, "O": 0.43, "Hf": 0.01, "Hg": 0.53, "Sc": 0.0}, "threshold_shift_V": 0.023, "largest_force_left_eV_per_angstrom": 0.089, "dopants": {"Hg": {"effective_coordination_number": 1.88, "oxygen_bond_angstrom": 2.094, "share_of_its_oxygens_on_Si": 0.57, "share_of_its_oxygens_on_Hf": 0.43}, "Sc": {"effective_coordination_number": 4.69, "oxygen_bond_angstrom": 2.067, "share_of_its_oxygens_on_Si": 0.44, "share_of_its_oxygens_on_Hf": 0.56}}, "Si_O_Si_bridges": 42, "oxygens_on_one_Si": 12, "O_O_bonds": 1}, "structure_from_the_learned_potentials": {"cell_angstrom": [10.5, 10.5, 29.0], "elements": "Si O Si O O Si Si O Si O O O O Si O Si O O O O Si O Si O O Si Si Si O O O O Si O O Si O O O Si O O O Si O Si O O O O O O O Si Si O O O O O O O Si Si Si O Si O O Si O O Hf Hf Hf Hf Hf O O O Hf Hf O Hf Hf O O O O O O Hf O O O O O O Hf Hf O Hf O O O O O O Hf O O O Hf O Hf O Hf Hf O O O O O Hf O Hf O O O O O Hf Hf O Hf Hf O O O O O O O O O Hg Hg O O O Hg O Sc Sc O O O Sc Hg Sc O O", "tags": "111100101001000000000101111000010101001010100010101100110001111111110011222122222111221121121212111112121112121222121121221212121221122121112122111111111111111111", "positions_angstrom": [[7.632, 4.959, 9.093], [0.495, 2.438, 13.183], [0.815, 0.912, 12.551], [1.562, 0.022, 13.634], [0.617, 8.298, 5.799], [5.634, 7.336, 8.48], [7.74, 3.897, 12.002], [6.863, 6.361, 8.929], [1.103, 7.43, 11.267], [8.092, 10.269, 7.876], [0.619, 5.64, 5.935], [5.006, 7.868, 9.896], [3.835, 1.949, 5.309], [0.667, 4.243, 6.765], [4.625, 6.351, 7.654], [8.202, 0.136, 6.281], [4.425, 3.103, 7.55], [7.179, 9.641, 5.469], [0.771, 4.534, 8.363], [8.822, 2.155, 8.51], [4.677, 1.736, 8.389], [7.21, 4.173, 10.457], [8.435, 2.931, 7.143], [2.828, 8.915, 9.044], [7.91, 2.302, 12.154], [0.212, 3.878, 12.38], [3.442, 1.073, 11.13], [1.352, 7.004, 6.395], [7.817, 1.752, 6.158], [5.42, 7.312, 5.308], [9.778, 3.491, 6.443], [0.99, 6.007, 10.547], [3.579, 0.453, 5.952], [5.681, 9.664, 15.024], [2.006, 3.444, 6.332], [3.673, 8.639, 10.391], [9.753, 10.49, 5.801], [1.272, 7.04, 8.028], [2.718, 7.784, 11.42], [5.799, 8.831, 5.874], [4.055, 10.053, 11.115], [2.869, 7.014, 5.846], [6.727, 4.511, 13.057], [7.788, 0.97, 8.924], [6.238, 1.427, 8.713], [0.658, 9.84, 6.297], [9.212, 4.49, 12.441], [2.009, 0.063, 5.742], [9.169, 5.346, 9.399], [0.725, 9.852, 7.906], [7.888, 0.392, 10.417], [0.506, 8.489, 10.173], [3.978, 0.544, 7.53], [3.627, 3.347, 6.155], [7.651, 2.787, 16.761], [1.844, 1.1, 11.281], [5.976, 8.555, 7.467], [4.214, 4.76, 5.556], [7.401, 4.099, 7.666], [9.562, 6.264, 14.692], [0.282, 7.497, 12.619], [3.905, 1.869, 9.817], [10.418, 7.516, 14.21], [0.162, 4.864, 9.78], [8.307, 0.744, 11.954], [1.363, 4.816, 13.03], [1.272, 8.565, 8.756], [1.328, 7.78, 15.023], [4.566, 9.791, 5.391], [4.319, 6.324, 6.051], [9.901, 0.437, 11.98], [0.345, 3.584, 10.77], [6.818, 4.396, 22.161], [9.406, 2.643, 23.259], [4.155, 9.646, 23.252], [2.238, 4.371, 18.001], [9.408, 9.643, 23.257], [8.259, 0.897, 23.685], [5.409, 6.144, 21.676], [2.688, 6.145, 21.872], [1.572, 4.396, 22.163], [5.299, 6.247, 19.522], [1.341, 4.339, 19.917], [10.258, 2.776, 19.592], [9.405, 6.142, 23.259], [5.45, 4.399, 23.636], [9.319, 0.933, 19.774], [1.102, 2.526, 18.072], [0.199, 7.898, 23.625], [6.496, 9.659, 18.069], [2.072, 0.915, 16.304], [1.572, 7.896, 22.155], [1.33, 7.918, 20.038], [8.258, 4.396, 23.687], [3.647, 2.827, 18.364], [0.198, 4.392, 23.633], [9.312, 7.905, 19.831], [9.058, 2.5, 17.639], [2.577, 7.771, 18.26], [2.601, 0.892, 18.294], [1.381, 0.742, 19.959], [6.821, 7.891, 22.157], [3.681, 7.552, 16.549], [2.685, 2.648, 21.875], [6.076, 4.419, 19.986], [7.474, 1.25, 16.179], [6.135, 6.871, 17.79], [0.16, 2.638, 21.677], [5.276, 2.589, 19.533], [7.94, 6.142, 21.865], [6.615, 7.924, 20.048], [5.406, 2.654, 21.676], [6.822, 0.896, 22.157], [2.685, 9.647, 21.864], [0.037, 9.599, 19.536], [5.448, 0.898, 23.624], [7.892, 0.756, 18.371], [5.128, 9.681, 19.622], [8.259, 7.889, 23.685], [1.217, 6.238, 18.037], [7.934, 2.648, 21.87], [3.008, 7.9, 23.682], [7.455, 8.106, 16.114], [4.156, 2.648, 23.262], [4.039, 7.944, 19.686], [1.569, 0.896, 22.158], [9.984, 0.765, 15.5], [3.008, 0.894, 23.683], [3.978, 9.757, 17.839], [0.157, 9.647, 21.672], [5.449, 7.896, 23.628], [7.894, 7.97, 18.343], [5.37, 8.571, 16.618], [3.008, 4.399, 23.692], [4.157, 6.146, 23.261], [10.312, 6.129, 19.517], [5.408, 9.642, 21.669], [6.597, 0.889, 20.0], [9.265, 4.432, 19.733], [1.157, 4.391, 16.123], [0.164, 6.141, 21.678], [7.586, 4.14, 15.975], [0.199, 0.891, 23.631], [7.931, 9.643, 21.875], [2.383, 3.599, 15.88], [2.931, 3.447, 13.505], [5.051, 5.538, 13.457], [1.354, 9.446, 17.937], [3.675, 5.634, 18.572], [9.07, 9.649, 17.964], [4.905, 0.47, 13.792], [7.597, 10.443, 13.146], [8.143, 10.084, 15.039], [8.179, 6.073, 15.999], [8.969, 6.359, 17.802], [4.09, 1.815, 12.49], [4.071, 0.864, 19.82], [0.946, 9.908, 15.44], [3.008, 6.745, 14.344], [0.59, 2.281, 16.093], [6.571, 2.543, 18.005], [9.703, 8.912, 14.593]]}, "structure_after_r2SCAN": {"cell_angstrom": [10.5, 10.5, 29.0], "elements": "Si O Si O O Si Si O Si O O O O Si O Si O O O O Si O Si O O Si Si Si O O O O Si O O Si O O O Si O O O Si O Si O O O O O O O Si Si O O O O O O O Si Si Si O Si O O Si O O Hf Hf Hf Hf Hf O O O Hf Hf O Hf Hf O O O O O O Hf O O O O O O Hf Hf O Hf O O O O O O Hf O O O Hf O Hf O Hf Hf O O O O O Hf O Hf O O O O O Hf Hf O Hf Hf O O O O O O O O O Hg Hg O O O Hg O Sc Sc O O O Sc Hg Sc O O", "tags": "111100101001000000000101111000010101001010100010101100110001111111110011222122222111221121121212111112121112121222121121221212121221122121112122111111111111111111", "positions_angstrom": [[7.63, 4.958, 9.087], [0.406, 2.377, 13.165], [0.783, 0.864, 12.53], [1.534, -0.037, 13.593], [0.617, 8.298, 5.799], [5.634, 7.336, 8.48], [7.684, 3.814, 11.966], [6.863, 6.361, 8.929], [1.097, 7.4, 11.249], [8.092, 10.269, 7.876], [0.619, 5.64, 5.935], [5.001, 7.87, 9.891], [3.835, 1.949, 5.309], [0.667, 4.243, 6.765], [4.625, 6.351, 7.654], [8.202, 0.136, 6.281], [4.425, 3.103, 7.55], [7.179, 9.641, 5.469], [0.771, 4.534, 8.363], [8.822, 2.155, 8.51], [4.677, 1.736, 8.389], [7.199, 4.137, 10.42], [8.435, 2.931, 7.143], [2.819, 8.92, 9.046], [7.93, 2.232, 12.082], [0.12, 3.824, 12.376], [3.426, 1.065, 11.12], [1.352, 7.004, 6.395], [7.817, 1.752, 6.158], [5.42, 7.312, 5.308], [9.778, 3.491, 6.443], [1.006, 5.97, 10.539], [3.579, 0.453, 5.952], [5.678, 9.61, 14.917], [2.006, 3.444, 6.332], [3.662, 8.63, 10.388], [9.753, 10.49, 5.801], [1.272, 7.04, 8.028], [2.711, 7.764, 11.406], [5.799, 8.831, 5.874], [4.034, 10.045, 11.118], [2.869, 7.014, 5.846], [6.584, 4.325, 12.987], [7.788, 0.97, 8.924], [6.238, 1.427, 8.713], [0.658, 9.84, 6.297], [9.124, 4.439, 12.453], [2.009, 0.063, 5.742], [9.164, 5.356, 9.393], [0.725, 9.852, 7.906], [7.875, 0.326, 10.383], [0.498, 8.463, 10.164], [3.978, 0.544, 7.53], [3.627, 3.347, 6.155], [7.538, 2.761, 16.631], [1.829, 1.115, 11.275], [5.976, 8.555, 7.467], [4.214, 4.76, 5.556], [7.401, 4.099, 7.666], [9.488, 6.217, 14.627], [0.255, 7.443, 12.584], [3.899, 1.86, 9.812], [10.37, 7.458, 14.168], [0.148, 4.85, 9.777], [8.302, 0.669, 11.912], [1.281, 4.753, 13.018], [1.266, 8.562, 8.753], [1.275, 7.709, 14.984], [4.566, 9.791, 5.391], [4.319, 6.324, 6.051], [9.892, 0.354, 11.932], [0.267, 3.56, 10.761], [6.707, 4.372, 22.031], [9.295, 2.619, 23.129], [4.044, 9.622, 23.122], [2.133, 4.345, 17.868], [9.297, 9.619, 23.127], [8.148, 0.873, 23.555], [5.298, 6.12, 21.546], [2.576, 6.121, 21.742], [1.461, 4.372, 22.033], [5.19, 6.226, 19.391], [1.229, 4.319, 19.781], [10.155, 2.753, 19.465], [9.294, 6.118, 23.128], [5.338, 4.375, 23.506], [9.218, 0.912, 19.641], [1.001, 2.501, 17.945], [0.088, 7.874, 23.495], [6.407, 9.634, 17.949], [2.006, 0.901, 16.197], [1.461, 7.872, 22.025], [1.236, 7.902, 19.902], [8.146, 4.372, 23.557], [3.549, 2.819, 18.256], [0.087, 4.368, 23.503], [9.218, 7.883, 19.715], [8.939, 2.496, 17.516], [2.472, 7.727, 18.142], [2.517, 0.895, 18.18], [1.279, 0.71, 19.823], [6.71, 7.867, 22.027], [3.59, 7.552, 16.424], [2.574, 2.624, 21.745], [5.964, 4.398, 19.848], [7.38, 1.229, 16.038], [6.032, 6.845, 17.663], [0.049, 2.614, 21.547], [5.182, 2.566, 19.411], [7.828, 6.118, 21.735], [6.513, 7.894, 19.92], [5.295, 2.63, 21.546], [6.711, 0.872, 22.027], [2.574, 9.623, 21.734], [-0.058, 9.575, 19.398], [5.337, 0.874, 23.494], [7.796, 0.736, 18.248], [5.024, 9.667, 19.496], [8.148, 7.865, 23.555], [1.104, 6.207, 17.91], [7.823, 2.624, 21.74], [2.897, 7.876, 23.552], [7.394, 8.057, 16.024], [4.044, 2.624, 23.132], [3.942, 7.928, 19.556], [1.458, 0.872, 22.028], [9.917, 0.692, 15.445], [2.897, 0.87, 23.553], [3.888, 9.751, 17.719], [0.046, 9.623, 21.542], [5.338, 7.872, 23.498], [7.804, 7.947, 18.238], [5.289, 8.544, 16.514], [2.897, 4.375, 23.562], [4.046, 6.122, 23.131], [10.207, 6.095, 19.396], [5.297, 9.618, 21.539], [6.496, 0.87, 19.868], [9.158, 4.403, 19.628], [1.07, 4.368, 15.989], [0.053, 6.117, 21.548], [7.445, 4.119, 15.851], [0.088, 0.867, 23.501], [7.82, 9.619, 21.745], [2.288, 3.565, 15.769], [2.878, 3.421, 13.358], [4.983, 5.46, 13.378], [1.239, 9.403, 17.78], [3.56, 5.634, 18.439], [8.968, 9.624, 17.842], [4.922, 0.467, 13.742], [7.565, 10.384, 13.091], [8.104, 10.019, 14.987], [8.076, 6.041, 15.908], [8.856, 6.318, 17.709], [4.088, 1.821, 12.464], [3.97, 0.848, 19.709], [0.893, 9.843, 15.42], [2.95, 6.665, 14.312], [0.513, 2.251, 15.954], [6.451, 2.501, 17.865], [9.66, 8.855, 14.535]]}, "run_times": ["melt and quench of 2 cells with the learned potential PET-MAD, 64 runs (162 atoms): 2,800 to 8,957 s each on 4 vCPUs (AMD EPYC, Intel Xeon).", "r²SCAN relaxation, 122 runs (162 atoms): 133 to 1,452 s each on 16 vCPUs (AMD EPYC, Intel Xeon).", "HSE06 single point, 2 runs (162 atoms): 422 to 810 s each on 16 vCPUs (AMD EPYC, Intel Xeon)."]}